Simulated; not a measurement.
{"formula": "SbPO4", "space_group": "P2_1/m", "property": "shifts of the vibrations at Γ with pressure", "method": {"name": "harmonic modes at Γ, from force constants by displacements in r²SCAN+rVV10, in cells with 2% less and more volume, with the shape and atoms relaxed", "program": "The DFT code, with our own scripts for the modes and their slopes", "known_error": "In our tests on 14 insulators without moments, half of 62 measured slopes, all under 10 cm⁻¹ per GPa, were met within 0.4, and nine in ten within 1.1."}, "notes": ["A Grüneisen parameter is −d ln ν/d ln V, and a slope is that times the frequency over the bulk modulus, both at zero pressure and 0 K.", "In our tests, two codes' Grüneisen parameters differed by up to 0.15 for lines above 170 cm⁻¹, and mostly by up to 0.4 for those from 90 to 150, and none under 90 was compared. For a line near 90 cm⁻¹ that pressure softens fast, they were −5.9 and −4.4.", "Polar modes are taken at their transverse frequencies.", "The cell's angles change too, so the axes' changes needn't add up to the volume's.", "Wavevectors q are in the reciprocal axes of the conventional cell.", "The values leave out spin–orbit coupling.", "The remaining notes are on the crystal's structure and ground state.", "The gap in r²SCAN+rVV10 is typically 20 to 30% too narrow, by our tests."], "caution": "Some of these results are doubtful; see the notes after them.", "values": {"highest_mode_slope_cm-1_per_GPa": 3.5, "highest_mode_gruneisen_parameter": 0.13, "least_gruneisen_parameter_of_modes_from_50_cm-1": -0.4, "modes": [{"frequency_cm-1": 60, "symmetry": "Bg", "allowed_in": "Raman", "gruneisen_parameter": 1.7, "slope_cm-1_per_GPa": 2.5, "kinetic_energy_and_motion": "O 56%, Sb 44%"}, {"frequency_cm-1": 97, "symmetry": "Ag", "allowed_in": "Raman", "gruneisen_parameter": 0.3, "slope_cm-1_per_GPa": 0.8, "kinetic_energy_and_motion": "Sb 68%, O 20%"}, {"frequency_cm-1": 110, "symmetry": "Bg", "allowed_in": "Raman", "gruneisen_parameter": 2.3, "slope_cm-1_per_GPa": 6.3, "kinetic_energy_and_motion": "O 93%; turns PO₄ groups"}, {"frequency_cm-1": 120, "symmetry": "Ag", "allowed_in": "Raman", "gruneisen_parameter": 0.0, "slope_cm-1_per_GPa": 0.0, "kinetic_energy_and_motion": "Sb 84%"}, {"frequency_cm-1": 128, "symmetry": "Au", "allowed_in": "infrared", "gruneisen_parameter": -0.4, "slope_cm-1_per_GPa": -1.3, "kinetic_energy_and_motion": "O 50%, Sb 40%; stretches Sb–O"}, {"frequency_cm-1": 149, "symmetry": "Ag", "allowed_in": "Raman", "gruneisen_parameter": 0.9, "slope_cm-1_per_GPa": 3.4, "kinetic_energy_and_motion": "O 81%, P 17%; shifts PO₄ groups"}, {"frequency_cm-1": 153, "symmetry": "Bg", "allowed_in": "Raman", "gruneisen_parameter": 0.7, "slope_cm-1_per_GPa": 2.5, "kinetic_energy_and_motion": "O 48%, Sb 39%"}, {"frequency_cm-1": 199, "symmetry": "Au", "allowed_in": "infrared", "gruneisen_parameter": 0.16, "slope_cm-1_per_GPa": 0.8, "kinetic_energy_and_motion": "O 99%; turns PO₄ groups"}, {"frequency_cm-1": 202, "symmetry": "Bu", "allowed_in": "infrared", "gruneisen_parameter": 0.36, "slope_cm-1_per_GPa": 1.8, "kinetic_energy_and_motion": "O 62%, Sb 30%"}, {"frequency_cm-1": 215, "symmetry": "Ag", "allowed_in": "Raman", "gruneisen_parameter": -0.09, "slope_cm-1_per_GPa": -0.5, "kinetic_energy_and_motion": "O 60%, Sb 22%, P 19%; shifts PO₄ groups"}, {"frequency_cm-1": 222, "symmetry": "Bu", "allowed_in": "infrared", "gruneisen_parameter": -0.13, "slope_cm-1_per_GPa": -0.7, "kinetic_energy_and_motion": "O 60%, Sb 32%"}, {"frequency_cm-1": 242, "symmetry": "Au", "allowed_in": "infrared", "gruneisen_parameter": 0.56, "slope_cm-1_per_GPa": 3.4, "kinetic_energy_and_motion": "O 97%; turns PO₄ groups"}, {"frequency_cm-1": 244, "symmetry": "Bg", "allowed_in": "Raman", "gruneisen_parameter": 0.82, "slope_cm-1_per_GPa": 5.0, "kinetic_energy_and_motion": "O 73%, P 19%; shifts PO₄ groups"}, {"frequency_cm-1": 326, "symmetry": "Au", "allowed_in": "infrared", "gruneisen_parameter": -0.1, "slope_cm-1_per_GPa": -0.8, "kinetic_energy_and_motion": "O 100%; bends PO₄ groups"}, {"frequency_cm-1": 348, "symmetry": "Bu", "allowed_in": "infrared", "gruneisen_parameter": -0.01, "slope_cm-1_per_GPa": -0.1, "kinetic_energy_and_motion": "O 68%, Sb 20%"}, {"frequency_cm-1": 356, "symmetry": "Ag", "allowed_in": "Raman", "gruneisen_parameter": 0.05, "slope_cm-1_per_GPa": 0.4, "kinetic_energy_and_motion": "O 72%, Sb 19%"}, {"frequency_cm-1": 373, "symmetry": "Bg", "allowed_in": "Raman", "gruneisen_parameter": -0.1, "slope_cm-1_per_GPa": -1.0, "kinetic_energy_and_motion": "O 99%; bends PO₄ groups"}, {"frequency_cm-1": 464, "symmetry": "Bu", "allowed_in": "infrared", "gruneisen_parameter": 0.43, "slope_cm-1_per_GPa": 5.0, "kinetic_energy_and_motion": "O 86%; bends PO₄ groups"}, {"frequency_cm-1": 475, "symmetry": "Ag", "allowed_in": "Raman", "gruneisen_parameter": 0.37, "slope_cm-1_per_GPa": 4.4, "kinetic_energy_and_motion": "O 90%; bends PO₄ groups"}, {"frequency_cm-1": 491, "symmetry": "Au", "allowed_in": "infrared", "gruneisen_parameter": 0.06, "slope_cm-1_per_GPa": 0.8, "kinetic_energy_and_motion": "O 69%, P 31%; bends PO₄ groups"}, {"frequency_cm-1": 540, "symmetry": "Bg", "allowed_in": "Raman", "gruneisen_parameter": 0.18, "slope_cm-1_per_GPa": 2.5, "kinetic_energy_and_motion": "O 76%, P 22%; bends PO₄ groups"}, {"frequency_cm-1": 575, "symmetry": "Bu", "allowed_in": "infrared", "gruneisen_parameter": -0.03, "slope_cm-1_per_GPa": -0.4, "kinetic_energy_and_motion": "O 72%, P 26%; bends PO₄ groups"}, {"frequency_cm-1": 576, "symmetry": "Ag", "allowed_in": "Raman", "gruneisen_parameter": -0.08, "slope_cm-1_per_GPa": -1.1, "kinetic_energy_and_motion": "O 72%, P 26%; bends PO₄ groups"}, {"frequency_cm-1": 615, "symmetry": "Ag", "allowed_in": "Raman", "gruneisen_parameter": 0.12, "slope_cm-1_per_GPa": 1.8, "kinetic_energy_and_motion": "O 68%, P 31%; bends PO₄ groups"}, {"frequency_cm-1": 621, "symmetry": "Bu", "allowed_in": "infrared", "gruneisen_parameter": 0.11, "slope_cm-1_per_GPa": 1.7, "kinetic_energy_and_motion": "O 68%, P 31%; bends PO₄ groups"}, {"frequency_cm-1": 944, "symmetry": "Ag", "allowed_in": "Raman", "gruneisen_parameter": 0.35, "slope_cm-1_per_GPa": 8.2, "kinetic_energy_and_motion": "O 65%, P 35%; stretches P–O antisymmetrically"}, {"frequency_cm-1": 948, "symmetry": "Bu", "allowed_in": "infrared", "gruneisen_parameter": 0.36, "slope_cm-1_per_GPa": 8.7, "kinetic_energy_and_motion": "O 63%, P 37%; stretches P–O antisymmetrically"}, {"frequency_cm-1": 971, "symmetry": "Ag", "allowed_in": "Raman", "gruneisen_parameter": 0.22, "slope_cm-1_per_GPa": 5.3, "kinetic_energy_and_motion": "O 87%; stretches P–O"}, {"frequency_cm-1": 975, "symmetry": "Bu", "allowed_in": "infrared", "gruneisen_parameter": 0.13, "slope_cm-1_per_GPa": 3.2, "kinetic_energy_and_motion": "O 96%; stretches P–O"}, {"frequency_cm-1": 1023, "symmetry": "Au", "allowed_in": "infrared", "gruneisen_parameter": 0.0, "slope_cm-1_per_GPa": 0.1, "kinetic_energy_and_motion": "O 56%, P 44%; stretches P–O antisymmetrically"}, {"frequency_cm-1": 1040, "symmetry": "Bg", "allowed_in": "Raman", "gruneisen_parameter": 0.03, "slope_cm-1_per_GPa": 0.8, "kinetic_energy_and_motion": "O 54%, P 46%; stretches P–O antisymmetrically"}, {"frequency_cm-1": 1060, "symmetry": "Ag", "allowed_in": "Raman", "gruneisen_parameter": 0.22, "slope_cm-1_per_GPa": 5.9, "kinetic_energy_and_motion": "O 73%, P 27%; stretches P–O antisymmetrically"}, {"frequency_cm-1": 1106, "symmetry": "Bu", "allowed_in": "infrared", "gruneisen_parameter": 0.13, "slope_cm-1_per_GPa": 3.5, "kinetic_energy_and_motion": "O 66%, P 34%; stretches P–O antisymmetrically"}], "bulk_modulus_GPa": 40, "percent_change_of_axes_for_1_percent_of_volume": {"a": 0.39, "b": 0.1, "c": 0.52}}, "measured": ["Measured: bulk modulus 36 GPa (monoclinic layered, 300 K, high-pressure powder XRD)."], "structure": {"cell": {"a": 4.728, "b": 6.761, "c": 5.069, "beta": 94.91}, "sites": [["Sb", "2e", 0.2044, 0.25, 0.1733], ["P", "2e", 0.7227, 0.25, 0.6083], ["O", "2e", 0.3948, 0.25, 0.5523], ["O", "2e", 0.8277, 0.25, 0.3251], ["O", "4f", 0.1758, 0.5698, 0.2301]], "relaxed_in": "r²SCAN+rVV10", "starting_structure": "a calculated one from the Materials Project"}, "ground_state": {"method": "r²SCAN+rVV10", "program": "dft", "energy_above_hull_meV_per_atom": 0, "magnetic_order": "none"}, "notes_on_the_results": {"notes": ["Its harmonic spectrum, by frozen waves, has a mode of 43i cm⁻¹ at q = (1/2, 0, 1/2), so the crystal may distort at 0 K, and all of this is for the undistorted structure."]}, "run_times": {"this_property": ["r²SCAN+rVV10 relaxation in a fixed cell, 7 runs (12 atoms, 240 k-points): from 8 s (1 step) to 25 s (6 steps) on 16 vCPUs (AMD EPYC), summing to 93 s.", "r²SCAN+rVV10 finite-difference Γ-point phonons with their ground state, 2 runs (12 atoms, 60 k-points): 39 to 44 s each on 16 vCPUs (AMD EPYC).", "r²SCAN+rVV10 finite-difference Γ-point phonons with their ground state (12 atoms, 60 k-points): 36 s on 16 vCPUs (AMD EPYC).", "Together these used 57 vCPU-minutes."]}}